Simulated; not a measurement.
{"formula": "Cd2Mn3O8", "space_group": "C2/m", "property": "orbital make-up of the electronic states", "method": {"name": "r²SCAN+U (U = 1.7 eV on Mn), with Löwdin's projections of the states", "program": "our DFT code", "known_error": "In our tests on eleven compounds of Cr to Ni, VASP's U, which acts on other orbitals than our DFT code's, gave the d states 1 to 9 points more of the valence edge, in one made the lowest empty state another band's, and moved the d states' centre up by up to 0.4 eV and the anion's p down by up to 0.6 in the five where those were compared, while another choice of orbitals often changes a share by 10 to 60% of itself."}, "notes": ["Our DFT code projects the states on free atoms' orbitals, made orthogonal by Löwdin's method, and our own script averages over energy, so counts and shares are approximate.", "A shell's centre is the mean energy of the middle 80% of its filled states, over all its element's atoms, and its marks are the means around their 10% and 90% points. Its count includes its share of the bonds, so a formally empty shell has one too.", "What a shell has below the lowest energy that is counted, as in the 2s bands of N, O and F, is left out, so its count can be short.", "In our tests against measurement (in arXiv:1505.05245 and arXiv:2007.11150), r²SCAN put the d states of Zn and Cd 1.6 to 3.2 eV too high.", "Energies are from the valence-band top, and states are counted down to −12 eV, or −17 for Cd 4d. A shell may have gaps between its marks, so its centre is a mean and needn't be a level. Weight in a distant band can pull a mark far out, and the centre too.", "The U lowers the filled states of the shell that it acts on and raises the empty ones, so these figures depend on its size.", "The shares of the highest filled and the lowest empty state are means over any states that are degenerate with them. Those within 0.3 eV can differ, since a flatter band nearby can outweigh that state.", "The rest of the states lies in shells that aren't named, such as most elements' outer s, or in no orbital, as between the atoms. Most metals' empty p shells aren't projected on, so their neighbours' counts and shares take in part of that weight.", "The remaining notes are on the crystal's structure and ground state.", "In our tests on oxides, the gap in r²SCAN with a U missed measured ones by 0.5 eV on average, and was about as often too wide as too narrow.", "r²SCAN+U can choose the wrong magnetic order, or give one to a crystal that really has none."], "caution": "The crystal's structure or ground state is in some doubt; see the notes after the results.", "structure": {"cell": {"a": 10.789, "b": 5.817, "c": 4.944, "beta": 109.08}, "sites": [["Cd", "4i", 0.2789, 0, 0.8394], ["Mn", "2a", 0, 0, 0], ["Mn", "4h", 0, 0.2585, 0.5], ["O", "4i", 0.0973, 0, 0.4013], ["O", "4i", 0.3966, 0, 0.5483], ["O", "8j", 0.1027, 0.2225, 0.8891]], "relaxed_in": "r²SCAN+U (U = 1.7 eV on Mn)", "starting_structure": "a measured one from the Crystallography Open Database"}, "values": {"filled_shells": {"Cd 4d": {"electrons_per_atom": 9.9, "centre_eV": -6.59, "lower_mark_eV": -7.1, "upper_mark_eV": -4.4}, "Mn 3d": {"electrons_per_atom": 4.8, "centre_eV": -4.06, "lower_mark_eV": -6.2, "upper_mark_eV": -1.6}, "O 2p": {"electrons_per_atom": 5.0, "centre_eV": -3.02, "lower_mark_eV": -6.0, "upper_mark_eV": -0.8}}, "shares_within_0.3_eV_of_the_valence_band_top_percent": {"O 2p": 80, "Mn 3d": 14, "Cd 4d": 4, "the rest": 1}, "shares_within_0.3_eV_of_the_conduction_band_bottom_percent": {"Mn 3d": 53, "O 2p": 35, "the rest": 12}, "shares_of_the_highest_filled_state_percent": {"O 2p": 84, "Mn 3d": 9, "Cd 4d": 6, "the rest": 1}, "shares_of_the_lowest_empty_state_percent": {"Mn 3d": 54, "O 2p": 32, "the rest": 13}, "other_spins_edge_below_the_valence_band_top_eV": 0.34, "other_spins_edge_above_the_conduction_band_bottom_eV": 0.59, "top_and_bottom_have_opposite_spins": false}, "ground_state": {"method": "r²SCAN+U", "program": "our DFT code", "energy_above_hull_meV_per_atom": 0, "magnetic_order": "ferromagnetic", "kind_of_order_is_decided_in_this_method": false}, "notes_on_the_results": {"notes": ["The remaining notes are on the crystal's structure and ground state.", "The magnetic order is undecided, since the lowest states are too close to rank with confidence.", "The gap depends on the order: in r²SCAN+U and on the same k-points, another state, with opposed spins and no net moment, has a gap that is 0.27 eV wider."]}, "run_times": {"this_property": ["Our DFT code, r²SCAN+U single point with density of states (13 atoms, 150 k-points, 1,452-point k-mesh for the density of states, spin-polarised): 51 s on 16 vCPUs (AMD EPYC)."]}}